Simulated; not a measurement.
{"formula": "Ca3ZnAl4O10", "space_group": "Pca2_1", "property": "effective masses", "method": {"name": "r²SCAN without spin–orbit coupling or phonons, as the bare bands' conductivity masses, averaged over each edge's carriers at 300 K", "program": "The DFT code and BoltzTraP2 26.3.1", "known_error": "We have no test on bands as narrow as its holes', whose masses depend strongly on the functional, and whose real carriers often hop as small polarons, while in our tests the electrons' masses of 12 semiconductors were 8% off HSE06's."}, "notes": ["A carrier's mass is the harmonic mean over directions.", "The distance to the next band is the least at one k-point, among the states within 0.1 eV of the edge.", "Values are capped at 50 mₑ. A heavier mass is only rough, and the interpolation's noise can make it far too light.", "The remaining notes are on the crystal's structure and ground state.", "The gap in r²SCAN is typically 20 to 30% too narrow, by our tests."], "structure": {"cell": {"a": 16.749, "b": 5.124, "c": 10.688}, "sites": [["Ca", "4a", 0.1059, 0.2094, 0], ["Ca", "4a", 0.1096, 0.2089, 0.3517], ["Ca", "4a", 0.2087, 0.2294, 0.6612], ["Zn", "4a", 0.0797, 0.6485, 0.5221], ["Al", "4a", 0.0302, 0.1361, 0.6748], ["Al", "4a", 0.0754, 0.6338, 0.8207], ["Al", "4a", 0.1646, 0.764, 0.1718], ["Al", "4a", 0.248, 0.7038, 0.9209], ["O", "4a", 0.0045, 0.5098, 0.9235], ["O", "4a", 0.0579, 0.4666, 0.6806], ["O", "4a", 0.0716, 0.9293, 0.1721], ["O", "4a", 0.0719, 0.9749, 0.8078], ["O", "4a", 0.0851, 0.0151, 0.5471], ["O", "4a", 0.1656, 0.4272, 0.1715], ["O", "4a", 0.1697, 0.5087, 0.8622], ["O", "4a", 0.181, 0.4854, 0.4799], ["O", "4a", 0.212, 0.9115, 0.0408], ["O", "4a", 0.2143, 0.9076, 0.301]], "relaxed_in": "r²SCAN", "starting_structure": "a calculated one from the Materials Project"}, "values": {"electron_mass_mₑ": 0.46, "electron_masses_by_direction_mₑ": {"along a": 0.46, "along b": 0.46, "along c": 0.47}, "electron_density_of_states_mass_mₑ": 0.45, "effective_density_of_conduction_states_at_300_K_per_cm3": 7.6e+18, "conduction_bottom_at": "Γ", "distance_to_the_next_conduction_band_eV": 0.47, "hole_mass_mₑ": 7.8, "hole_masses_by_direction_mₑ": {"along c": 2.9, "along b": 24, "along a": "over 50"}, "hole_density_of_states_mass_mₑ": 11, "effective_density_of_valence_states_at_300_K_per_cm3": 8.8e+20, "valence_top_at": "Γ", "distance_to_the_next_valence_band_eV": 0.0}, "ground_state": {"method": "r²SCAN", "program": "dft", "energy_above_hull_meV_per_atom": 9, "magnetic_order": "none"}, "notes_on_the_results": {"notes": ["Holes, whose edge lies at Γ: 2.91 mₑ along c, 24.3 along b and over 490 along a, with a harmonic mean of 7.76. Their density-of-states mass, with all bands and valleys, is 10.7 mₑ. Two bands meet at the edge."]}, "run_times": {"this_property": ["r²SCAN single point with band energies, 7 runs (72 atoms, 12 k-points): from 20 s (bands at 1 k-point) to 7.8 min (bands at 320 k-points) on 16 vCPUs (AMD EPYC), summing to 24 min.", "BoltzTraP2, band interpolation and Boltzmann transport (72 atoms, 14 bands, 423 irreducible k-points): 6 s on 4 vCPUs (AMD EPYC).", "Together these used 6.5 vCPU-hours."]}}